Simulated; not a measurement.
{"formula": "Nd2BiN", "space_group": "P4/nmm", "property": "Seebeck coefficient against doping and temperature", "of": {"carriers": "holes"}, "method": {"name": "Boltzmann equation at a constant relaxation time, on r²SCAN's bands with spin–orbit coupling and without rVV10", "program": "VASP 6.6.1 and BoltzTraP2 26.3.1", "known_error": "In our tests on six undoped semimetals at 300 K, it had the wrong sign in four, and missed the measured coefficients by 9 to 177 μV/K. In later tests with our DFT code on ScAs and WSi₂, whose bands overlap by over 1 eV, it had the right signs, and missed their small coefficients by up to 7 μV/K. Our only test on a doped crystal whose bands overlap by over 0.1 eV in r²SCAN was Cu₃SbSe₄, which is really a semiconductor, and there it missed measured coefficients by up to 340 μV/K."}, "notes": ["The bands are VASP's, with its own PAW files, since our DFT code can't give spin–orbit coupling with the PAW files that we made to hold 4f in the core. So their gap without the coupling can differ from the ground state's.", "BoltzTraP2 interpolated the bands from 593 k-points that symmetry leaves distinct, and misses further points near the edges by about 1 meV.", "Each mass is that of one parabolic band with as many holes and the same conductivity or Seebeck coefficient. Those are of the holes alone, and count the undoped crystal's own among them.", "The values without an axis are for grains of all orientations side by side.", "While one sign of carrier conducts, the coefficient depends on how the relaxation time changes with energy, and not on its length. The second set of values has scattering in proportion to the density of states, which in doped crystals missed measurements by more, nearly always falling short, and sometimes had the wrong sign. Among undoped semimetals it had the measured sign in CoSi, NbP, NbAs, TaAs and ScAs, but on r²SCAN's bands not in Fe₂VAl.", "Doping only moves the Fermi level in the static crystal's bands, which is crude at 10²¹ per cm³. Phonon drag and polarons are left out, and whether the crystal can be so doped or so heated isn't calculated.", "The remaining notes are on the crystal's structure and ground state.", "Nd is calculated as trivalent, with its 4f electrons held in the core, so their moment and levels are left out. Its PAW file is pslibrary's, regenerated with an added f projector that was set by agreement with VASP.", "The ground state's values with spin–orbit coupling are our DFT code's without it, plus the changes that VASP finds in r²SCAN, since our DFT code can't add it with our PAW files that hold 4f electrons in the core."], "caution": "Some of these results are doubtful; see the notes after them.", "structure": {"origin_choice": 2, "cell": {"a": 4.705, "c": 9.347}, "sites": [["Nd", "2a", 0.75, 0.25, 0], ["Nd", "2c", 0.25, 0.25, 0.3262], ["Bi", "2c", 0.25, 0.25, 0.6942], ["N", "2c", 0.25, 0.25, 0.0826]], "relaxed_in": "r²SCAN+rVV10", "starting_structure": "a calculated one from the Materials Project"}, "values": {"net_doping_per_cm3": [1e+18, 1e+19, 1e+20, 1e+21], "seebeck_coefficient_microvolt_per_K": {"300 K": [10, 10, 12, 25], "600 K": [3, 4, 13, 48], "900 K": [-5, -3, 7, 66]}, "seebeck_coefficient_with_scattering_by_density_of_states_microvolt_per_K": {"300 K": [-6, -5, 9, 7], "600 K": [-4, -3, 6, 17], "900 K": [-6, -5, 1, 24]}, "seebeck_coefficient_by_axis_microvolt_per_K": {"a": {"300 K": [-18, -18, -21, 32], "600 K": [-45, -44, -39, 54], "900 K": [-64, -63, -54, 65]}, "c": {"300 K": [64, 64, 62, 22], "600 K": [89, 89, 88, 45], "900 K": [102, 102, 101, 67]}}, "conductivity_over_relaxation_time_1e18_per_ohm_m_s": {"300 K": [26, 26, 27, 46], "600 K": [28, 29, 29, 47], "900 K": [33, 33, 33, 49]}, "conductivity_over_relaxation_time_by_axis_1e18_per_ohm_m_s": {"a": {"300 K": [26, 26, 24, 23], "600 K": [27, 27, 26, 26], "900 K": [32, 32, 30, 31]}, "c": {"300 K": [26, 27, 32, 92], "600 K": [31, 31, 35, 88], "900 K": [36, 36, 40, 86]}}, "undoped_seebeck_coefficient_microvolt_per_K": {"300 K": 10, "600 K": 3, "900 K": -5}, "undoped_seebeck_coefficient_with_scattering_by_density_of_states_microvolt_per_K": {"300 K": -6, "600 K": -4, "900 K": -6}, "undoped_seebeck_coefficient_by_axis_microvolt_per_K": {"a": {"300 K": -18, "600 K": -45, "900 K": -64}, "c": {"300 K": 64, "600 K": 89, "900 K": 102}}, "undoped_conductivity_over_relaxation_time_1e18_per_ohm_m_s": {"300 K": 26, "600 K": 28, "900 K": 33}, "undoped_conductivity_over_relaxation_time_by_axis_1e18_per_ohm_m_s": {"a": {"300 K": 26, "600 K": 27, "900 K": 32}, "c": {"300 K": 26, "600 K": 31, "900 K": 36}}, "undoped_carriers_of_each_sign_per_cm3": {"300 K": 1.8e+20, "600 K": 2.3e+20, "900 K": 2.9e+20}, "fermi_level_below_the_valence_band_top_eV": {"300 K": [0.1, 0.11, 0.12, 0.33], "600 K": [0.1, 0.1, 0.12, 0.32], "900 K": [0.1, 0.1, 0.12, 0.31]}, "conductivity_mass_in_electron_masses": {"300 K": [0.41, 0.41, 0.46, 0.62], "600 K": [0.47, 0.48, 0.5, 0.63], "900 K": [0.53, 0.53, 0.54, 0.64]}, "seebeck_mass_in_electron_masses": {"300 K": [0.75, 0.75, 0.79, 0.93], "600 K": [0.85, 0.85, 0.86, 1.0], "900 K": [0.91, 0.91, 0.92, 1.1]}, "highest_power_factor_over_relaxation_time_1e10_W_per_m_K2_s": {"300 K": 2.9, "600 K": 11, "900 K": 21}, "doping_at_that_power_factor_per_cm3": {"300 K": 1e+21, "600 K": 1e+21, "900 K": 1e+21}, "seebeck_coefficient_at_that_power_factor_microvolt_per_K": {"300 K": 25, "600 K": 48, "900 K": 66}, "overlap_of_these_bands_eV": 0.29}, "ground_state": {"method": "r²SCAN+rVV10", "program": "our DFT code", "energy_above_hull_meV_per_atom": 10, "magnetic_order_without_4f_moments": "none"}, "notes_on_the_results": {"notes": ["The undoped crystal's own electrons and holes change the coefficient by 10 μV/K or more up to 10²⁰ per cm³ at 300 K, up to 10²¹ at 600 K and up to 10²¹ at 900 K, and the second set's often at heavier doping and lower temperature too. Those values, of which some even have their sign reversed, hang on the overlap, and on giving electrons and holes the same relaxation time. r²SCAN can close a real gap. In our DFT code and without spin–orbit coupling, HSE06 gives these bands no gap.", "The bands have an overlap of 0.29 eV, against an overlap of 0.34 eV without spin–orbit coupling. A narrow gap or an overlap can change much with the method, and these results with it. The 4f electrons of Nd are held in the core. That leaves out their moments, which would scatter the carriers, and their levels, which may lie in the gap and trap them.", "Within 0.3 eV of their top, the valence bands have maxima at a point near k = (0.06, 0.05, 0) (4 valleys), at a point near k = (0.13, 0.13, 0) (4 valleys, 0.01 eV lower), at Z (one valley, 0.19 eV lower) and at a point near k = (0.07, 0, 0.5) (4 valleys, 0.29 eV lower). Here k is in the reciprocal axes of the conventional cell. Valleys with a barrier of under 15 meV between them count as one.", "If the real crystal has a gap, even HSE06 may leave it too narrow or closed, since the structure was relaxed without one, which can move the bonds that set it.", "The undoped values hang on the overlap, and the coefficient above all on the assumption that electrons and holes have the same relaxation time. At 300 and 600 K the two sets disagree even in its sign, so the bands alone don't settle it.", "The highest power factor is sought among the dopings of 10¹⁷ to 10²¹ per cm³ that give the coefficient the carriers' own sign, and leave the Fermi level within 0.5 eV of the overlap. At 300, 600 and 900 K it is still rising at one of those limits. At 300, 600 and 900 K its coefficient is under 100 μV/K in size, so the carriers' own conduction of heat would leave a poor thermoelectric.", "The remaining notes are on the crystal's structure and ground state.", "The ground state's bands, in r²SCAN+rVV10, touch or overlap only slightly, and that functional can close a real gap."]}, "run_times": {"this_property": ["VASP, r²SCAN single point, 2 runs (8 atoms): 84 s (32 k-points, light settings) and 3.5 min (216 k-points) on 4 vCPUs (Intel Xeon).", "VASP, r²SCAN single point with band energies (8 atoms, 216 k-points, bands at 290 k-points): 6.6 min on 16 vCPUs (AMD EPYC).", "VASP, r²SCAN+SOC single point with band energies, 4 runs (8 atoms, 294 k-points): from 15 min (bands at 30 k-points) to 52 min (bands at 254 k-points) on 16 vCPUs (AMD EPYC), summing to 2.4 h.", "BoltzTraP2, band interpolation and Boltzmann transport (8 atoms, 16 bands, 593 irreducible k-points): 19 s on 4 vCPUs (AMD EPYC).", "BoltzTraP2, band interpolation and search for valleys (8 atoms, 16 bands, 593 irreducible k-points): 19 s on 4 vCPUs (AMD EPYC).", "Together these used 40 vCPU-hours."]}}